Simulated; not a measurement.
{"formula": "Sr3Au4In2", "space_group": "C2/m", "property": "orbital make-up of the electronic states", "method": {"name": "r²SCAN, with Löwdin's projections of the states", "program": "our DFT code", "known_error": "In our tests on 61 crystals, our DFT code and VASP agreed within 0.05 eV on a centre and 1 point on a share nine times in ten, but another choice of orbitals often changes a share by 10 to 60% of itself, and typically moves a centre by 0.1 eV, or by 0.3 for an early metal's d and 0.7 for a metal's p."}, "notes": ["Our DFT code projects the states on free atoms' orbitals, made orthogonal by Löwdin's method, and our own script averages over energy, so counts and shares are approximate.", "A shell's centre is the mean energy of the middle 80% of its filled states, over all its element's atoms, and its marks are the means around their 10% and 90% points. Its count includes its share of the bonds, so a formally empty shell has one too.", "Energies are from the Fermi level, and states are counted down to −12 eV, or −17 for In 5s and In 5p. A shell may have gaps between its marks, so its centre is a mean and needn't be a level. Weight in a distant band can pull a mark far out, and the centre too.", "Densities of states are of both spins, and are converged to about 5%, except beside narrow peaks and in dips. Those at the Fermi level are averaged over about 0.1 eV, so beside a steep edge they take in its tail.", "The rest of the states lies in shells that aren't named, such as most elements' outer s, or in no orbital, as between the atoms. Most metals' empty p shells aren't projected on, so their neighbours' counts and shares take in part of that weight.", "The empty d shell of Sr is projected on for the shares, and not for the counts.", "The d shell of Sr is wide enough to take in part of the neighbours' states, so its weight at the Fermi level can be too high.", "These states are calculated without spin–orbit coupling, which would split Au 5d and In 5p."], "values": {"filled_shells": {"Au 5d": {"electrons_per_atom": 9.8, "centre_eV": -4.6, "lower_mark_eV": -5.4, "upper_mark_eV": -3.7}, "In 5s": {"electrons_per_atom": 1.6, "centre_eV": -5.34, "lower_mark_eV": -7.7, "upper_mark_eV": -1.4}, "In 5p": {"electrons_per_atom": 2.6, "centre_eV": -2.39, "lower_mark_eV": -5.5, "upper_mark_eV": -0.2}}, "states_at_the_fermi_level_per_eV_per_atom": 0.58, "mean_states_per_eV_per_atom_in_ranges_from_the_fermi_level": {"−1.5 to 0 eV": 0.39, "−0.3 to 0 eV": 0.57, "0 to 0.3 eV": 0.55, "0 to 1.5 eV": 0.48}, "shares_at_the_fermi_level_percent": {"In 5p": 39, "Sr 4d": 31, "Au 5d": 6, "In 5s": 2, "the rest": 21}, "states_at_the_fermi_level_per_eV_per_atom_of_its_element": {"Sr 4d": 0.54, "Au 5d": 0.072, "In 5s": 0.062, "In 5p": 1.02}}, "structure": {"cell": {"a": 12.06, "b": 4.644, "c": 9.351, "beta": 113.93}, "sites": [["Sr", "2a", 0, 0, 0], ["Sr", "4i", 0.3677, 0, 0.3027], ["Au", "4i", 0.0849, 0, 0.4232], ["Au", "4i", 0.2804, 0, 0.932], ["In", "4i", 0.335, 0, 0.6656]], "relaxed_in": "r²SCAN", "starting_structure": "a calculated one from the Alexandria database"}, "ground_state": {"method": "r²SCAN", "program": "our DFT code", "energy_above_hull_meV_per_atom": 22, "magnetic_order": "none"}, "notes_on_the_results": {"notes": ["Within 1.5 eV of the Fermi level the density of states, per eV and atom and averaged over about 0.1 eV, is highest (0.60) at −0.10 eV. Within 1.5 eV of the Fermi level it is lowest (0.27) at −1.20 eV."]}, "run_times": {"this_property": ["Our DFT code, r²SCAN single point with density of states, 2 runs (9 atoms, 9×9×9 k-mesh, 16×16×16 k-mesh for the density of states): 1.8 min each on 16 vCPUs (AMD EPYC).", "Of these, the runs added for the analysis of the shells (methods run: r²SCAN) used 29 vCPU-minutes.", "Of these, the runs added for the analysis of the Fermi level (methods run: r²SCAN) used 28 vCPU-minutes.", "A calculation may also rest on runs that weren't added for it."]}}